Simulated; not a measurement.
{"formula": "MoNi15Al4", "space_group": "P4/mmm", "property": "plasma frequency and Fermi velocity", "method": {"name": "r²SCAN", "program": "The DFT code and BoltzTraP2 26.3.1", "known_error": "In our tests on 28 metals, its plasma frequencies missed the measured ones by 13% in the median and were mostly too high, most of all in the magnets Fe and FeSn, at 1.7 and 2.6 times the measured."}, "notes": ["BoltzTraP2 interpolated the bands from 630 irreducible k-points. The sums over the Fermi surface are at 300 K, without spin–orbit coupling. The plasma frequency is Drude's, unscreened. All electrons are taken to have one mean free path λ, which isn't calculated. Correlations that make electrons heavier are left out.", "These are the figures of the magnetic order that is given, and can change much with that order."], "caution": "The crystal's structure or ground state is in some doubt; see the notes after the results.", "structure": {"cell": {"a": 3.544, "c": 17.643}, "sites": [["Mo", "1a", 0, 0, 0], ["Ni", "1c", 0.5, 0.5, 0], ["Ni", "2e", 0, 0.5, 0.5], ["Ni", "2h", 0.5, 0.5, 0.2011], ["Ni", "2h", 0.5, 0.5, 0.4003], ["Ni", "4i", 0, 0.5, 0.1008], ["Ni", "4i", 0, 0.5, 0.3018], ["Al", "2g", 0, 0, 0.205], ["Al", "2g", 0, 0, 0.4009]], "relaxed_in": "r²SCAN", "starting_structure": "a calculated one from the Alexandria database"}, "values": {"plasma_frequency_eV": 2.36, "rms_fermi_velocity_1e5_m_per_s": 2.26, "resistivity_times_mean_free_path_1e-16_ohm_m2": 23.7, "lowest_plasma_frequency_eV": 1.26, "highest_plasma_frequency_eV": 2.74, "resistivity_times_mean_free_path_along_best_axis_1e-16_ohm_m2": 17.6, "resistivity_times_mean_free_path_along_worst_axis_1e-16_ohm_m2": 76.5, "spin_polarisation_of_current_percent": 14}, "ground_state": {"method": "r²SCAN", "program": "dft", "energy_above_hull_meV_per_atom": 1, "magnetic_order": "ferromagnetic", "kind_of_order_is_decided_in_this_method": false}, "notes_on_the_results": {"notes": ["The plasma frequency is 2.74 eV in the ab plane and 1.26 along c, with a root mean square of 2.36.", "The resistivity times λ is 17.6 × 10⁻¹⁶ Ω m² in the ab plane and 76.5 along c, with a harmonic mean of 23.7.", "The mean plasma frequency is 1.78 eV for the majority spin and 1.54 eV for the minority spin, which add in squares. In these sums the two spins have 0.12 and 0.34 states per eV and atom, with root-mean-square velocities of 3.30 and 1.74 × 10⁵ m/s. With one relaxation time, the current's spin polarisation is 14%, in favour of the majority spin.", "The remaining notes are on the crystal's structure and ground state.", "The magnetic order is undecided, since the lowest states are too close to rank with confidence. DFT often gives a metal weak moments that the real one lacks, so this one's may not be real."]}, "run_times": {"this_property": ["r²SCAN single point with band energies, 13 runs (20 atoms, 968 k-points, spin-polarised): from 36 s (bands at 45 k-points) to 2.0 min (bands at 210 k-points) on 16 vCPUs, summing to 14 min.", "BoltzTraP2, band interpolation and Boltzmann transport, 4 runs (20 atoms): from 6 s (36 bands, 45 irreducible k-points) to 12 s (37 bands, 630 irreducible k-points) on 4 vCPUs (Intel Xeon), summing to 31 s.", "Together these used 3.8 vCPU-hours."]}}